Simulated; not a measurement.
{"formula": "YInV2O8", "space_group": "I-4m2", "property": "second-order optical susceptibility", "method": {"name": "r²SCAN perturbation theory to third order, for the electrons at low frequency with the ions held", "program": "The DFT code, with our own scripts for the figures over directions", "known_error": "In our tests on 17 crystals with gaps over 1.5 eV in r²SCAN, a main entry was typically 15% from the one measured with infrared light and at worst 3 times it, in NaNO₂, and small entries were far rougher."}, "notes": ["The response has local fields but no excitons, and keeps r²SCAN's own gap, which is about 3.1 eV on its k-mesh, though a mesh can miss the band edges.", "d is half of χ⁽²⁾, in Voigt's notation with x, y and z along a, b and c. Symmetry, and Kleinman's at low frequency, gives the entries that aren't listed, and all change sign in the inverted crystal.", "A powder's d is Kurtz and Perry's root mean square over orientations, which ignores phase matching. The largest d is a size, without its sign.", "Miller's ratio is the powder's d over the cube of the mean linear susceptibility.", "The remaining notes are on the crystal's structure and ground state.", "In our tests on thirteen oxides of pentavalent V, the gap in r²SCAN was from 13% narrower than the measured one to 30% wider, and more often wider."], "caution": "The crystal's structure or ground state is in some doubt; see the notes after the results.", "values": {"powder_d_pm_per_V": 0.11, "largest_d_with_pump_and_harmonic_polarised_alike_pm_per_V": 0.16, "light_polarised_for_that_d": "at θ = 55° from z and φ = 0° from x", "d_pm_per_V": {"d31": -0.14}, "refractive_indices_for_light_polarised": {"across c": 2.005, "along c": 2.167}, "miller_ratio_pm_per_V": 0.003}, "structure": {"cell": {"a": 6.983, "c": 6.282}, "sites": [["Y", "2a", 0, 0, 0], ["In", "2c", 0, 0.5, 0.25], ["V", "2b", 0, 0, 0.5], ["V", "2d", 0, 0.5, 0.75], ["O", "8i", 0.1905, 0, 0.6718], ["O", "8i", 0.3134, 0, 0.0758]], "relaxed_in": "r²SCAN", "starting_structure": "a calculated one from the Alexandria database"}, "ground_state": {"method": "r²SCAN", "program": "dft", "energy_above_hull_meV_per_atom": 46, "magnetic_order": "none"}, "notes_on_the_results": {"notes": ["The remaining notes are on the crystal's structure and ground state.", "In a separate calculation of its elastic constants at 0 K, a strain lowered the structure's energy, so it came out mechanically unstable. These values are for it undistorted."]}, "run_times": {"this_property": ["r²SCAN DFPT Raman tensors and χ⁽²⁾ with their ground state (12 atoms, 3×3×3 k-mesh, 4×4×4 k-mesh for the density and further k-points of its own for the field's response): 47 s on 16 vCPUs (Intel Xeon)."]}}